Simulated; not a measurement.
{"material": "β-In₀.₅Ga₁.₅O₃/β-Al₀.₂₅In₀.₂₅Ga₁.₅O₃ on β-In₀.₅Ga₁.₅O₃(−201)", "family": "junctions of β-Ga₂O₃'s alloys", "design": {"substrate": "beta-In0.5Ga1.5O3", "face": "-201", "first": "beta-In0.5Ga1.5O3", "second": "beta-Al0.25In0.25Ga1.5O3"}, "junction": "β-In₀.₅Ga₁.₅O₃/β-Al₀.₂₅In₀.₂₅Ga₁.₅O₃ on β-In₀.₅Ga₁.₅O₃(−201)", "structure": "β-gallia", "substrate": "β-In₀.₅Ga₁.₅O₃", "face": "(−201)", "method": {"program": "dft", "version": "0.2.0 for most permittivities and relaxations of superlattices", "settings": "PAW at 520 eV. Each layer is relaxed in r²SCAN as a strained bulk crystal. Its band edges are those of a dielectric-dependent hybrid, which is PBE0 with its share of exact exchange set once to the inverse of the layer's electronic permittivity in r²SCAN. r²SCAN adds the shifts from a finer k-mesh and from spin–orbit coupling. The potentials at the atoms of an r²SCAN superlattice line up the two layers, whose middles are held while the interfaces relax, and the barriers are the mean of its two interfaces'."}, "check_against_measurements": {"summary": "The barrier for electrons was compared with 10 measured junctions of β-(Al,Ga)₂O₃ on β-Ga₂O₃ (Bhuiyan et al., 2020, 2021 and 2023; Wakabayashi et al., 2018), each a valence offset from photoemission plus measured gaps, with up to 52% Al, which was rounded to eighths. Its mean error was 0.07 eV in a value and 0.12 eV in a change between two junctions, but nine of the ten come from one laboratory and are uncertain by 0.15 to 0.2 eV, and four are on (100), which isn't offered here since its calculated value depends by up to 0.2 eV on where the alloy's cell is cut. The barrier for holes, on which the type of alignment rests, failed its check, and the face's effect, alloys with In or more Al, other substrates and the gaps are unchecked.", "properties": {"barrier for electrons": {"bar": "met", "least_change_taken_as_resolved": "0.2 eV"}}, "failed": {"barrier for holes": "an error in a change of 0.133 eV, against a bar of 0.06 and 0.125 for predicting no change"}}, "warnings": "An alloy is one small ordered cell, the interfaces are undoped, and the atoms don't vibrate. Whether a layer could be grown, or would relax its strain, separate or take another structure, is untested.", "definitions": "The barrier for electrons is the second layer's conduction edge less the first's, and that for holes is the first's valence edge less the second's. Of the four methods, the last is the result, and the only one that the check against measurements speaks of. The substrate only sets the lattice in the plane. Strain is positive under tension, against a lattice that in an alloy is interpolated linearly between calculated ones.", "barriers_from_the_first_layer_into_the_second_eV": {"r²SCAN": {"electrons": 0.104, "holes": 0.052}, "HSE06": {"electrons": 0.096, "holes": 0.055}, "dielectric-dependent hybrid": {"electrons": 0.12, "holes": 0.096}, "that hybrid with spin–orbit coupling": {"electrons": 0.12, "holes": 0.095}}, "calculated_alignment": "between straddling and staggered, as one barrier is under 0.1 eV", "layers": [{"material": "β-In₀.₅Ga₁.₅O₃", "is_an_ordered_model_of_an_alloy": true, "strains_along_the_cell_vectors_in_the_plane_percent": [0.0, 0.0], "principal_strains_in_the_plane_percent": [-0.0, 0.0], "strain_along_the_growth_percent": 0.11, "mean_bonds_A": {"In–O": 2.15, "Ga–O": 2.028, "Ga–O in tetrahedra": 1.851}, "electronic_permittivity_r2scan": 3.85, "share_of_exact_exchange": 0.26, "orbitals_of_the_edges_r2scan": {"valence": {"O 2p": 0.986, "Ga 3d": 0.011}, "conduction": {"O 2s": 0.296, "O 2p": 0.023, "In 5s": 0.194, "Ga 4s": 0.473, "Ga 4p": 0.011}}, "gap_eV": {"r²SCAN": 2.492, "HSE06": 3.605, "dielectric-dependent hybrid": 4.42, "that hybrid with spin–orbit coupling": 4.421}, "structure_before_relaxing_A": {"symbols": ["O", "O", "O", "O", "O", "O", "O", "O", "O", "O", "O", "O", "In", "Ga", "In", "Ga", "Ga", "Ga", "Ga", "Ga"], "cell": [[15.257528, 0.0, 0.0], [0.0, 3.133, 0.0], [3.497942, 0.0, 4.768626]], "positions": [[3.398606, 0.0, 1.034792], [11.02737, 1.5665, 1.034792], [13.509583, 0.0, 1.049098], [5.880819, 1.5665, 1.049098], [8.494688, 0.0, 1.263686], [16.123452, 1.5665, 1.263686], [10.260782, 0.0, 3.50494], [2.632018, 1.5665, 3.50494], [5.245887, 0.0, 3.719528], [12.874651, 1.5665, 3.719528], [15.356864, 0.0, 3.733834], [7.7281, 1.5665, 3.733834], [5.208547, 0.0, 0.028612], [12.837311, 1.5665, 0.028612], [13.546923, 0.0, 4.740014], [5.918159, 1.5665, 4.740014], [15.231058, 0.0, 1.835921], [7.602294, 1.5665, 1.835921], [3.524412, 0.0, 2.932705], [11.153176, 1.5665, 2.932705]]}, "structure_after_relaxing_A": {"symbols": ["O", "O", "O", "O", "O", "O", "O", "O", "O", "O", "O", "O", "In", "Ga", "In", "Ga", "Ga", "Ga", "Ga", "Ga"], "cell": [[15.257528, 0.0, 0.0], [0.0, 3.133, 0.0], [3.520369, 0.0, 4.773967]], "positions": [[3.252927, 0.0, 1.079711], [11.217324, 1.5665, 1.049634], [13.636042, -0.0, 0.980652], [5.892024, 1.5665, 1.149895], [8.403776, 0.0, 1.355759], [16.091821, 1.5665, 1.270778], [10.374121, -0.0, 3.418208], [2.686076, 1.5665, 3.503189], [5.141855, 0.0, 3.793314], [12.885873, 1.5665, 3.624072], [15.52497, -0.0, 3.694256], [7.560573, 1.5665, 3.724333], [5.153892, -0.0, -0.015761], [12.973569, 1.5665, -0.005196], [13.624005, 0.0, 4.789728], [5.804328, 1.5665, 4.779163], [15.286246, -0.0, 1.830421], [7.550317, 1.5665, 1.867712], [3.49165, 0.0, 2.943546], [11.227579, 1.5665, 2.906255]]}}, {"material": "β-Al₀.₂₅In₀.₂₅Ga₁.₅O₃", "is_an_ordered_model_of_an_alloy": true, "strains_along_the_cell_vectors_in_the_plane_percent": [2.21, 2.05], "principal_strains_in_the_plane_percent": [2.05, 2.21], "strain_along_the_growth_percent": -1.79, "mean_bonds_A": {"In–O": 2.158, "Al–O": 1.974, "Ga–O": 2.03, "Ga–O in tetrahedra": 1.858}, "electronic_permittivity_r2scan": 3.75, "share_of_exact_exchange": 0.266, "orbitals_of_the_edges_r2scan": {"valence": {"O 2p": 0.986, "Ga 3d": 0.009}, "conduction": {"O 2s": 0.297, "O 2p": 0.036, "In 5s": 0.126, "Al 3s": 0.04, "Ga 4s": 0.491, "Ga 4p": 0.01}}, "gap_eV": {"r²SCAN": 2.648, "HSE06": 3.756, "dielectric-dependent hybrid": 4.636, "that hybrid with spin–orbit coupling": 4.637}, "structure_before_relaxing_A": {"symbols": ["O", "O", "O", "O", "O", "O", "O", "O", "O", "O", "O", "O", "In", "Al", "Ga", "Ga", "Ga", "Ga", "Ga", "Ga"], "cell": [[15.257528, 0.0, 0.0], [0.0, 3.133, 0.0], [3.404787, 0.0, 4.651614]], "positions": [[3.378391, 0.0, 1.0094], [11.007155, 1.5665, 1.0094], [13.489089, 0.0, 1.023355], [5.860325, 1.5665, 1.023355], [8.470002, 0.0, 1.232678], [16.098766, 1.5665, 1.232678], [10.192313, 0.0, 3.418936], [2.563549, 1.5665, 3.418936], [5.173226, 0.0, 3.628259], [12.80199, 1.5665, 3.628259], [15.283924, 0.0, 3.642214], [7.65516, 1.5665, 3.642214], [5.207988, 0.0, 0.02791], [12.836752, 1.5665, 0.02791], [13.454327, 0.0, 4.623705], [5.825563, 1.5665, 4.623705], [15.195193, 0.0, 1.790871], [7.566429, 1.5665, 1.790871], [3.467122, 0.0, 2.860743], [11.095886, 1.5665, 2.860743]]}, "structure_after_relaxing_A": {"symbols": ["O", "O", "O", "O", "O", "O", "O", "O", "O", "O", "O", "O", "In", "Al", "Ga", "Ga", "Ga", "Ga", "Ga", "Ga"], "cell": [[15.257528, 0.0, 0.0], [0.0, 3.133, 0.0], [3.53992, 0.0, 4.626603]], "positions": [[3.238389, -0.0, 1.040467], [11.189141, 1.5665, 0.976665], [13.512881, 0.0, 0.939156], [6.033618, 1.5665, 1.086445], [8.634512, 0.0, 1.251117], [16.023784, 1.5665, 1.222517], [10.504732, 0.0, 3.356941], [2.545734, 1.5665, 3.44955], [5.085255, -0.0, 3.651362], [12.997784, 1.5665, 3.658578], [15.420691, 0.0, 3.623838], [7.613304, 1.5665, 3.575263], [5.192712, -0.0, -0.005725], [12.836207, 1.5665, 0.00852], [13.696783, 0.0, 4.620694], [5.80347, 1.5665, 4.598825], [15.180567, -0.0, 1.753444], [7.735377, 1.5665, 1.709869], [3.383593, -0.0, 2.908983], [11.345939, 1.5665, 2.839524]]}}], "superlattice": {"thicknesses_A": {"β-Al₀.₂₅In₀.₂₅Ga₁.₅O₃": 13.9, "β-In₀.₅Ga₁.₅O₃": 14.3}, "atoms_held": [1, 4, 7, 10, 13, 16, 19, 22, 25, 28, 31, 34, 37, 40, 43, 46, 49, 52, 55, 58, 61, 64, 67, 70, 73, 76, 79, 82, 85, 88, 91, 94, 97, 100, 103, 106, 109, 112, 115, 118], "structure_before_relaxing_A": {"symbols": ["O", "O", "O", "O", "O", "O", "O", "O", "O", "O", "O", "O", "O", "O", "O", "O", "O", "O", "O", "O", "O", "O", "O", "O", "O", "O", "O", "O", "O", "O", "O", "O", "O", "O", "O", "O", "In", "In", "In", "Al", "Al", "Al", "Ga", "Ga", "Ga", "Ga", "Ga", "Ga", "Ga", "Ga", "Ga", "Ga", "Ga", "Ga", "Ga", "Ga", "Ga", "Ga", "Ga", "Ga", "O", "O", "O", "O", "O", "O", "O", "O", "O", "O", "O", "O", "O", "O", "O", "O", "O", "O", "O", "O", "O", "O", "O", "O", "O", "O", "O", "O", "O", "O", "O", "O", "O", "O", "O", "O", "In", "In", "In", "Ga", "Ga", "Ga", "In", "In", "In", "Ga", "Ga", "Ga", "Ga", "Ga", "Ga", "Ga", "Ga", "Ga", "Ga", "Ga", "Ga", "Ga", "Ga", "Ga"], "cell": [[15.257528, 0.0, 0.0], [0.0, 3.133, 0.0], [5.923339, 0.0, 28.20171]], "positions": [[3.238389, 0.0, 1.040467], [6.778309, 0.0, 5.66707], [10.318229, 0.0, 10.293673], [11.189141, 1.5665, 0.976665], [14.729061, 1.5665, 5.603268], [3.011453, 1.5665, 10.229871], [13.512881, 0.0, 0.939156], [1.795273, 0.0, 5.565759], [5.335193, 0.0, 10.192362], [6.033618, 1.5665, 1.086445], [9.573538, 1.5665, 5.713048], [13.113458, 1.5665, 10.339651], [8.634512, 0.0, 1.251117], [12.174432, 0.0, 5.87772], [15.714352, 0.0, 10.504323], [0.766256, 1.5665, 1.222517], [4.306176, 1.5665, 5.84912], [7.846096, 1.5665, 10.475723], [10.504732, 0.0, 3.356941], [14.044652, 0.0, 7.983544], [17.584572, 0.0, 12.610147], [2.545734, 1.5665, 3.44955], [6.085654, 1.5665, 8.076153], [9.625574, 1.5665, 12.702756], [5.085255, 0.0, 3.651362], [8.625175, 0.0, 8.277965], [12.165095, 0.0, 12.904568], [12.997784, 1.5665, 3.658578], [16.537704, 1.5665, 8.285181], [4.820096, 1.5665, 12.911784], [15.420691, 0.0, 3.623838], [3.703083, 0.0, 8.250441], [7.243003, 0.0, 12.877044], [7.613304, 1.5665, 3.575263], [11.153224, 1.5665, 8.201866], [14.693144, 1.5665, 12.828469], [11.116051, 0.0, 28.195985], [8.732632, 0.0, 4.620878], [12.272552, 0.0, 9.247481], [12.836207, 1.5665, 0.00852], [1.118599, 1.5665, 4.635123], [4.658519, 1.5665, 9.261726], [13.696783, 0.0, 4.620694], [1.979175, 0.0, 9.247297], [5.519095, 0.0, 13.8739], [5.80347, 1.5665, 4.598825], [9.34339, 1.5665, 9.225428], [12.88331, 1.5665, 13.852031], [15.180567, 0.0, 1.753444], [3.462959, 0.0, 6.380047], [7.002879, 0.0, 11.00665], [7.735377, 1.5665, 1.709869], [11.275297, 1.5665, 6.336472], [14.815217, 1.5665, 10.963075], [3.383593, 0.0, 2.908983], [6.923513, 0.0, 7.535586], [10.463433, 0.0, 12.162189], [11.345939, 1.5665, 2.839524], [14.885859, 1.5665, 7.466127], [3.168251, 1.5665, 12.09273], [13.872687, 0.0, 14.95952], [17.393056, 0.0, 19.733487], [5.655897, 0.0, 24.507454], [6.579556, 1.5665, 14.929443], [10.099925, 1.5665, 19.70341], [13.620294, 1.5665, 24.477377], [8.998274, 0.0, 14.860461], [12.518643, 0.0, 19.634428], [16.039012, 0.0, 24.408395], [16.511784, 1.5665, 15.029704], [4.774625, 1.5665, 19.803671], [8.294994, 1.5665, 24.577638], [3.766008, 0.0, 15.235568], [7.286377, 0.0, 20.009535], [10.806746, 0.0, 24.783502], [11.454053, 1.5665, 15.150587], [14.974422, 1.5665, 19.924554], [18.494791, 1.5665, 24.698521], [5.736353, 0.0, 17.298017], [9.256722, 0.0, 22.071984], [12.777091, 0.0, 26.845951], [13.305836, 1.5665, 17.382998], [16.826205, 1.5665, 22.156965], [20.346574, 1.5665, 26.930932], [15.761615, 0.0, 17.673123], [19.281984, 0.0, 22.44709], [7.544825, 0.0, 27.221057], [8.248105, 1.5665, 17.503881], [11.768474, 1.5665, 22.277848], [15.288843, 1.5665, 27.051815], [10.887202, 0.0, 17.574065], [14.407571, 0.0, 22.348032], [17.92794, 0.0, 27.121999], [18.180333, 1.5665, 17.604142], [6.443174, 1.5665, 22.378109], [9.963543, 1.5665, 27.152076], [15.773652, 0.0, 13.864048], [4.036493, 0.0, 18.638015], [7.556862, 0.0, 23.411982], [8.335801, 1.5665, 13.874613], [11.85617, 1.5665, 18.64858], [15.376539, 1.5665, 23.422547], [8.986237, 0.0, 18.669537], [12.506606, 0.0, 23.443504], [10.103636, 0.0, 0.015761], [16.424088, 1.5665, 18.658972], [19.944457, 1.5665, 23.432939], [2.283959, 1.5665, 0.005196], [10.648478, 0.0, 15.71023], [14.168847, 0.0, 20.484197], [17.689216, 0.0, 25.258164], [18.170077, 1.5665, 15.747521], [6.432918, 1.5665, 20.521488], [9.953287, 1.5665, 25.295455], [14.11141, 0.0, 16.823355], [17.631779, 0.0, 21.597322], [5.89462, 0.0, 26.371289], [6.589811, 1.5665, 16.786064], [10.11018, 1.5665, 21.560031], [13.630549, 1.5665, 26.333998]]}, "structure_after_relaxing_A": {"symbols": ["O", "O", "O", "O", "O", "O", "O", "O", "O", "O", "O", "O", "O", "O", "O", "O", "O", "O", "O", "O", "O", "O", "O", "O", "O", "O", "O", "O", "O", "O", "O", "O", "O", "O", "O", "O", "In", "In", "In", "Al", "Al", "Al", "Ga", "Ga", "Ga", "Ga", "Ga", "Ga", "Ga", "Ga", "Ga", "Ga", "Ga", "Ga", "Ga", "Ga", "Ga", "Ga", "Ga", "Ga", "O", "O", "O", "O", "O", "O", "O", "O", "O", "O", "O", "O", "O", "O", "O", "O", "O", "O", "O", "O", "O", "O", "O", "O", "O", "O", "O", "O", "O", "O", "O", "O", "O", "O", "O", "O", "In", "In", "In", "Ga", "Ga", "Ga", "In", "In", "In", "Ga", "Ga", "Ga", "Ga", "Ga", "Ga", "Ga", "Ga", "Ga", "Ga", "Ga", "Ga", "Ga", "Ga", "Ga"], "cell": [[15.257528, 0.0, 0.0], [0.0, 3.133, 0.0], [5.923339, 0.0, 28.20171]], "positions": [[3.218521, -0.0, 1.038085], [6.778309, 0.0, 5.66707], [10.331039, 0.0, 10.293683], [11.332557, 1.5665, 0.979296], [14.729061, 1.5665, 5.603268], [3.011024, 1.5665, 10.235206], [13.600324, 0.0, 0.878103], [1.795273, 0.0, 5.565759], [5.341484, 0.0, 10.196583], [5.915834, 1.5665, 1.074843], [9.573538, 1.5665, 5.713048], [13.118596, 1.5665, 10.347815], [8.45258, -0.0, 1.298189], [12.174432, 0.0, 5.87772], [15.711625, -0.0, 10.502831], [0.797386, 1.5665, 1.22828], [4.306176, 1.5665, 5.84912], [7.850067, 1.5665, 10.490019], [10.491657, -0.0, 3.302836], [14.044652, 0.0, 7.983544], [17.564991, -0.0, 12.616645], [2.551452, 1.5665, 3.454222], [6.085654, 1.5665, 8.076153], [9.685888, 1.5665, 12.69263], [5.089593, 0.0, 3.650983], [8.625175, 0.0, 8.277965], [12.209611, 0.0, 12.935581], [13.009801, 1.5665, 3.671065], [16.537704, 1.5665, 8.285181], [4.784057, 1.5665, 12.938671], [15.42559, 0.0, 3.624943], [3.703083, 0.0, 8.250441], [7.195444, -0.0, 12.905492], [7.583336, 1.5665, 3.614068], [11.153224, 1.5665, 8.201866], [14.71576, 1.5665, 12.848132], [11.057102, -0.0, 28.149957], [8.732632, 0.0, 4.620878], [12.276341, 0.0, 9.254339], [12.964637, 1.5665, -0.065532], [1.118599, 1.5665, 4.635123], [4.664062, 1.5665, 9.272177], [13.710162, 0.0, 4.633539], [1.979175, 0.0, 9.247297], [5.467664, -0.0, 13.909575], [5.797065, 1.5665, 4.617521], [9.34339, 1.5665, 9.225428], [12.918776, 1.5665, 13.891346], [15.222492, 0.0, 1.750948], [3.462959, 0.0, 6.380047], [7.005644, 0.0, 11.030368], [7.580862, 1.5665, 1.761339], [11.275297, 1.5665, 6.336472], [14.819647, 1.5665, 10.982957], [3.389647, 0.0, 2.90182], [6.923513, 0.0, 7.535586], [10.517135, 0.0, 12.167061], [11.377202, 1.5665, 2.845255], [14.885859, 1.5665, 7.466127], [3.149329, 1.5665, 12.101546], [13.898652, 0.0, 14.963067], [17.393056, 0.0, 19.733487], [5.644946, -0.0, 24.507684], [6.450739, 1.5665, 14.919245], [10.099925, 1.5665, 19.70341], [13.623284, 1.5665, 24.472947], [8.930556, -0.0, 14.911488], [12.518643, 0.0, 19.634428], [16.03328, -0.0, 24.405893], [16.627325, 1.5665, 15.036862], [4.774625, 1.5665, 19.803671], [8.290043, 1.5665, 24.566062], [3.941719, 0.0, 15.185362], [7.286377, 0.0, 20.009535], [10.808817, 0.0, 24.781125], [11.43544, 1.5665, 15.148838], [14.974422, 1.5665, 19.924554], [18.490667, 1.5665, 24.685607], [5.749846, 0.0, 17.340195], [9.256722, 0.0, 22.071984], [12.789334, 0.0, 26.833308], [13.302176, 1.5665, 17.380056], [16.826205, 1.5665, 22.156965], [20.292275, 1.5665, 26.942132], [15.759259, -0.0, 17.677435], [19.281984, 0.0, 22.44709], [7.503631, -0.0, 27.192631], [8.23442, 1.5665, 17.49026], [11.768474, 1.5665, 22.277848], [15.31301, 1.5665, 27.042434], [10.883682, -0.0, 17.573254], [14.407571, 0.0, 22.348032], [17.971304, 0.0, 27.097099], [18.211396, 1.5665, 17.564923], [6.443174, 1.5665, 22.378109], [9.937622, 1.5665, 27.128614], [15.829907, 0.0, 13.904235], [4.036493, 0.0, 18.638015], [7.552434, -0.0, 23.404208], [8.213943, 1.5665, 13.953064], [11.85617, 1.5665, 18.64858], [15.372101, 1.5665, 23.414053], [8.975391, -0.0, 18.657437], [12.506606, 0.0, 23.443504], [10.156408, 0.0, -0.010308], [16.430236, 1.5665, 18.64422], [19.944457, 1.5665, 23.432939], [2.252804, 1.5665, -0.034797], [10.618349, -0.0, 15.710647], [14.168847, 0.0, 20.484197], [17.686771, -0.0, 25.238969], [18.319784, 1.5665, 15.694239], [6.432918, 1.5665, 20.521488], [9.948729, 1.5665, 25.27167], [14.108726, -0.0, 16.832216], [17.631779, 0.0, 21.597322], [5.843264, -0.0, 26.368817], [6.562586, 1.5665, 16.777165], [10.11018, 1.5665, 21.560031], [13.647469, 1.5665, 26.328531]]}}, "run_times": ["r²SCAN relaxation of a strained layer in the DFT code, 2 runs (20 atoms): 76 to 101 s each on 16 vCPUs (AMD EPYC).", "r²SCAN bands and permittivity of a strained layer in the DFT code, 2 runs (20 atoms): 64 to 75 s each on 16 vCPUs (AMD EPYC).", "r²SCAN, HSE06, dielectric-dependent hybrid and spin–orbit levels of a strained layer in the DFT code, 2 runs (20 atoms): 52 to 75 s each on 16 vCPUs (AMD EPYC, Intel Xeon).", "r²SCAN relaxation of the superlattice (120 atoms): 96 s on 16 vCPUs (AMD EPYC)."]}